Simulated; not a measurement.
{"molecule": "Zr(NMe2)", "what": "How (dimethylamido)zirconium ionises, takes up an electron and breaks into ions, in the gas", "formula": "C2H6NZr", "ligands": {"NMe2": "dimethylamido"}, "about": "Each species is calculated as one molecule in vacuum, in its lowest form found. Molecules are chosen to fill series, and some have never been made.", "series": ["The ions of M(NMe2), in the gas", "The ions of ZrX, in the gas", "The ions of ZrFₙ(NMe2), in the gas", "The ions of ZrClₙ(NMe2), in the gas", "The ions of Zr(NH2)ₙ(NMe2), in the gas", "The ions of Zr(NMe2)ₙ, in the gas", "The ions of Zr(NMe2)(OH)ₙ, in the gas", "Ions by the loss of NMe2 from M(NMe2), in the gas", "Ions by the loss of X from ZrX, in the gas", "Ions by the loss of NMe2 from ZrFₙ(NMe2), in the gas", "Ions by the loss of NMe2 from ZrClₙ(NMe2), in the gas", "Ions by the loss of NMe2 from Zr(NH2)ₙ(NMe2), in the gas", "Ions by the loss of NMe2 from Zr(NMe2)ₙ, in the gas", "Ions by the loss of NMe2 from Zr(NMe2)(OH)ₙ, in the gas"], "method": {"program": "PySCF 2.15.1, with density fitting. Our own code converges most of its orbitals, by direct minimisation, moves the atoms, and does some of its sums in a faster order.", "structures": "Relaxed in ωB97X-D3(BJ) and def2-TZVP (def2-SVP on C and H past 12 atoms), with core potentials beyond Kr, and with diffuse s and p functions for an anion. Differences of its forces gave the harmonic vibrations. Hirshfeld's charges and spins rest on spherical, spin-restricted Hartree–Fock atoms in their ground configurations, with fractional fillings.", "search": "A neutral's shapes, conformers and spins were searched with the learned potential OrbMol-v2, and then with DFT. Each ion was relaxed in its likely spins, first in def2-SVP, from the neutral's structure, from forms that the potential proposed and, with up to 8 atoms, from stretched and bent ones. NMe2⁺ also started with a hydrogen moved on to the radical's N, O or S. An ion is given in the lowest form that any start reached, even if its bonds changed. Other isomers weren't searched for, and may lie lower.", "energies": "Differences of single points on those structures, with all electrons and scalar relativity (X2C), in x2c-TZVPPall with diffuse s, p and d functions (on H, x2c-TZVPall with a diffuse s). Each electronic state is the lowest found in ωB97X-D3(BJ), and the other methods start from it. Open shells are unrestricted, and so is a singlet where that was found to lower it. The main method is ωB97M-V, whose VV10 term is added after convergence, and B2GP-PLYP is a double hybrid. Each species has the spin that is lowest in ωB97M-V, unless all three other functionals put another lower. PBE0, and r²SCAN more so, tend to spread a hole or an extra electron too widely, which makes such ions too stable. An anion counts only if it holds its electron, in ωB97M-V and at its own structure, since the energy of one that doesn't depends on the basis.", "CCSD(T)": "On BHandHLYP's determinant of the same state, in x2c-QZVPPall with diffuse s to f functions (on H, x2c-TZVPPall with diffuse s and p). The empty orbitals are cut to the natural ones with fillings over about 10⁻⁴, and MP2 adds the rest. The valence is correlated, with the outer core of groups 1 to 12 and the filled d shell of groups 13 and 14. It isn't extrapolated to a complete basis.", "shared_terms": "Every method's value includes the same spin–orbit shift, from two-component X2C with Boettger's screening, in a split-valence basis, with 30% exact and 70% non-collinear Slater exchange, whose spin part is scaled where a transition metal's spin would otherwise change. In tests that scaling itself lowered a state by up to 0.14 eV (2% of an ionisation energy), and which states had it isn't recorded. The shift can also miss much of a degenerate level's lowering, which matters most in small radicals of heavy metals. Adiabatic values and thresholds are for 0 K, with the same unscaled zero-point energies. Vertical ones have none. An affinity is positive where the anion lies below the neutral.", "neutrals_whose_search_was_refined_in_PBE0-D3(BJ)_in_dft": ["Zr(NMe2)", "NMe2"]}, "checks_against_measurements": ["On 24 measured vertical ionisation energies of transition metals' compounds (d⁰ and d¹⁰ halides and oxides, metallocenes and two carbonyls), ωB97M-V is off by a mean of 0.22 eV (2.3%), which passes the limit of 5% that was set beforehand, as do its trends. It had no case like this one, so this counts as unchecked.", "On 23 measured adiabatic ionisation energies of transition metals' compounds (small oxides, carbonyls, Cp compounds and three monofluorides), ωB97M-V is off by a mean of 0.22 eV (2.9%), which passes the limit of 5% that was set beforehand, as do its trends. It had no case like this one, so this counts as unchecked.", "On 36 measured adiabatic electron affinities of transition metals' compounds (mostly oxides and carbonyls, with only two halides), ωB97M-V is off by a mean of 0.20 eV (9.8%), which passes the limit of 12% that was set beforehand, as do its trends. It had no case like this one, so this counts as unchecked.", "On 14 measured vertical detachment energies (two thirds of them of metal halides' closed-shell anions), ωB97M-V is off by a mean of 0.13 eV (2.7%), but that is too few to judge. It gave no value for 1 more. Its mean signed error is -2.0%, and its largest is 0.22 eV. Its differences between related molecules are 17% off, and 5 of the 5 that are clearly not zero have the right sign. The other methods' mean errors are PBE0-D3(BJ) 11.1% on 14, r²SCAN-D4 15.0% on 14, B2GP-PLYP-D3(BJ) 5.4% on 14, CCSD(T) 1.2% on 14.", "On 16 measured thresholds of dissociative ionisation (of halomethanes, three hydrides and three carbonyls), ωB97M-V is off by a mean of 0.25 eV (2.1%), which passes the limit of 3% that was set beforehand, as do its trends. It had no case like this one, so this counts as unchecked.", "Vertical affinities and the other thresholds have no check of their own."], "check_of_the_search": "120 of these molecules, of up to 25 atoms, were drawn at random and calculated again from other starts, with twice the search. Of 63 main-group ones, 59 kept their ionisation energies and adiabatic affinity within 0.05 eV (about 0.5% of an ionisation energy), and in 1 a value changed by over 0.2 eV or only one search found the ion. Of 57 with a transition metal, 54 kept their ionisation energies and adiabatic affinity within 0.05 eV (about 0.5% of an ionisation energy), and in none a value changed by over 0.2 eV or only one search found the ion.", "check_in_a_second_code": "Psi4 1.11 repeated ωB97M-V's single points for 56 small molecules drawn at random, from its own first guess and with no search for the electronic state. Of 99 adiabatic ionisation energies and affinities, 88 agree within 0.02 eV (about 0.2% of an ionisation energy, or 1% of an affinity), and 9 differ by over 0.1 eV. In 8 of those Psi4's total energies are the higher, as they would be if it stopped in a higher state. The median difference is 0.3 meV. ", "doubts": ["One determinant may give only part of the spin–orbit lowering of the free Zr, so thresholds that produce it may be too high.", "One determinant may give only part of the spin–orbit lowering of the free Zr⁺, so thresholds that produce it may be too high.", "One determinant may give only part of the spin–orbit lowering of the free Zr⁻, so thresholds that produce it may be too high.", "Some of these results are doubtful; see the notes after them."], "ionisation": {"vertical_ionisation_energy": {"eV": {"ωB97M-V": 5.84, "PBE0-D3(BJ)": 5.59, "r²SCAN-D4": 5.56, "B2GP-PLYP-D3(BJ)": 5.71, "CCSD(T)": 5.94}, "agreement": "They agree on its sign, and span 0.38 eV (7% of ωB97M-V's).", "of_which_eV": {"spin–orbit": 0.02}}, "adiabatic_ionisation_energy": {"the_ion_is": "rearranged", "eV": {"ωB97M-V": 5.74, "PBE0-D3(BJ)": 5.5, "r²SCAN-D4": 5.48, "B2GP-PLYP-D3(BJ)": 5.65, "CCSD(T)": 5.88}, "agreement": "They agree on its sign, and span 0.40 eV (7% of ωB97M-V's).", "of_which_eV": {"zero-point": 0.01, "spin–orbit": 0.02}}, "the_ion's_relaxation_from_the_neutral's_structure_in_ωB97M-V_eV": -0.1, "the_orbital_that_is_emptied_in_ωB97M-V": {"percent_on": {"Zr 5s": 86, "Zr 4d": 9, "beyond the free atoms' filled and partly filled shells": 4}, "rms_radius_Å": 2.1, "without_that_electron_it_is_a": "triplet"}, "notes": ["Zr(NMe2)⁺ has 1 new Zr–C contact at a bonding distance (2.59 Å) and 1 new Zr–H contact at a bonding distance (2.32 Å).", "A spectrum is unlikely to show the adiabatic value, since that form is so unlike the neutral, and a barrier may lie between them.", "In the search's def2-SVP, the lowest form with the neutral's bonds is a singlet 0.3 eV higher, which may not be a minimum."]}, "attachment": {"vertical_electron_affinity": {"eV": {"ωB97M-V": 0.28, "PBE0-D3(BJ)": 0.45, "r²SCAN-D4": 0.51, "B2GP-PLYP-D3(BJ)": 0.22, "CCSD(T)": 0.28}, "agreement": "They agree on its sign, and span 0.29 eV (104% of ωB97M-V's).", "of_which_eV": {"spin–orbit": -0.02}}, "adiabatic_electron_affinity": {"eV": {"ωB97M-V": 0.42, "PBE0-D3(BJ)": 0.56, "r²SCAN-D4": 0.59, "B2GP-PLYP-D3(BJ)": 0.33, "CCSD(T)": 0.42}, "agreement": "They agree on its sign, and span 0.26 eV (62% of ωB97M-V's).", "of_which_eV": {"zero-point": 0.04, "spin–orbit": -0.02}}, "anion's_vertical_detachment_energy": {"eV": {"ωB97M-V": 0.49, "PBE0-D3(BJ)": 0.63, "r²SCAN-D4": 0.62, "B2GP-PLYP-D3(BJ)": 0.43, "CCSD(T)": 0.48}, "agreement": "They agree on its sign, and span 0.20 eV (41% of ωB97M-V's).", "of_which_eV": {"spin–orbit": -0.03}}, "the_ion's_relaxation_from_the_neutral's_structure_in_ωB97M-V_eV": -0.1, "the_extra_electron's_orbital_in_the_relaxed_anion_in_ωB97M-V": {"percent_on": {"Zr 4d": 97}, "rms_radius_Å": 1.5, "without_that_electron_it_is_a": "doublet"}}, "breaking": {"a_threshold_is": "The least energy that an electron has to bring, for two parts at rest in their lowest forms. An ion can appear later than that, since no barrier or rate of breaking is calculated, and attachment happens only at the molecule's resonances, which aren't calculated either. A negative threshold means that the step gives out energy. To break a bond into neutrals or an ion pair, an electron usually has to excite the molecule first, which can take several eV more than the energy given. Only the breaks that are listed were calculated, and another, such as one within a ligand or the loss of H2 or HX, may need less.", "breaks": [{"parts": [{"species": "Zr", "name": "zirconium atom", "spins": {"Zr": "triplet", "Zr⁺": "quartet", "Zr⁻": "quartet"}, "in_ωB97M-V_eV": {"adiabatic ionisation energy": 6.56, "adiabatic electron affinity": 0.29}}, {"species": "NMe2", "name": "dimethylaminyl radical", "spins": {"NMe2": "doublet", "NMe2⁺": "singlet", "NMe2⁻": "singlet"}, "in_ωB97M-V_eV": {"adiabatic ionisation energy, to NMe2⁺ (rearranged)": 5.76, "adiabatic electron affinity": 0.47}, "notes": ["NMe2⁺ has 1 stretched or broken C–H bond (1.97 Å) and 1 new N–H contact at a bonding distance (1.02 Å).", "In the search's def2-SVP, the lowest form with the neutral's bonds is a triplet 3.2 eV higher, which may not be a minimum."]}], "thresholds": [{"bond dissociation energy at 0 K": "Zr(NMe2) → Zr + NMe2", "eV": {"ωB97M-V": 3.42, "PBE0-D3(BJ)": 3.51, "r²SCAN-D4": 3.41, "B2GP-PLYP-D3(BJ)": 3.54, "CCSD(T)": 3.63}, "agreement": "They agree on its sign, and span 0.22 eV (6% of ωB97M-V's).", "of_which_eV": {"zero-point": -0.1, "spin–orbit": -0.02}}, {"dissociative ionisation": "e⁻ + Zr(NMe2) → Zr⁺ + NMe2 + 2 e⁻", "eV": {"ωB97M-V": 9.98, "PBE0-D3(BJ)": 9.83, "r²SCAN-D4": 9.77, "B2GP-PLYP-D3(BJ)": 10.06, "CCSD(T)": 10.25}, "agreement": "They agree on its sign, and span 0.48 eV (5% of ωB97M-V's).", "of_which_eV": {"zero-point": -0.1, "spin–orbit": 0.02}, "dissociation_energy_of_Zr(NMe2)⁺_into_these_in_ωB97M-V_eV": 4.24}, {"dissociative ionisation": "e⁻ + Zr(NMe2) → Zr + NMe2⁺ (rearranged) + 2 e⁻", "eV": {"ωB97M-V": 9.18, "PBE0-D3(BJ)": 9.39, "r²SCAN-D4": 9.4, "B2GP-PLYP-D3(BJ)": 9.27, "CCSD(T)": 9.36}, "agreement": "They agree on its sign, and span 0.22 eV (2% of ωB97M-V's).", "of_which_eV": {"zero-point": 0.05, "spin–orbit": -0.02}, "dissociation_energy_of_Zr(NMe2)⁺_into_these_in_ωB97M-V_eV": 3.44}, {"dissociative attachment": "e⁻ + Zr(NMe2) → Zr⁻ + NMe2", "eV": {"ωB97M-V": 3.13, "PBE0-D3(BJ)": 2.9, "r²SCAN-D4": 2.74, "B2GP-PLYP-D3(BJ)": 3.35, "CCSD(T)": 3.32}, "agreement": "They agree on its sign, and span 0.61 eV (19% of ωB97M-V's).", "of_which_eV": {"zero-point": -0.1, "spin–orbit": 0.02}, "dissociation_energy_of_Zr(NMe2)⁻_into_these_in_ωB97M-V_eV": 3.55}, {"dissociative attachment": "e⁻ + Zr(NMe2) → Zr + NMe2⁻", "eV": {"ωB97M-V": 2.96, "PBE0-D3(BJ)": 3.11, "r²SCAN-D4": 3.01, "B2GP-PLYP-D3(BJ)": 3.08, "CCSD(T)": 3.12}, "agreement": "They agree on its sign, and span 0.16 eV (5% of ωB97M-V's).", "of_which_eV": {"zero-point": -0.18, "spin–orbit": -0.02}, "dissociation_energy_of_Zr(NMe2)⁻_into_these_in_ωB97M-V_eV": 3.38}, {"ion pair": "e⁻ + Zr(NMe2) → Zr⁻ + NMe2⁺ (rearranged) + e⁻", "eV": {"ωB97M-V": 8.89, "PBE0-D3(BJ)": 8.79, "r²SCAN-D4": 8.73, "B2GP-PLYP-D3(BJ)": 9.08, "CCSD(T)": 9.05}, "agreement": "They agree on its sign, and span 0.35 eV (4% of ωB97M-V's).", "of_which_eV": {"zero-point": 0.05, "spin–orbit": 0.02}}]}], "notes": ["In ωB97M-V the lowest dissociative ionisation here is e⁻ + Zr(NMe2) → Zr + NMe2⁺ (rearranged) + 2 e⁻, at 9.18 eV. It's the lowest in the other methods too.", "Of the thresholds given, the lowest whose ion keeps its own bonds is e⁻ + Zr(NMe2) → Zr⁺ + NMe2 + 2 e⁻, at 9.98 eV.", "In ωB97M-V the lowest dissociative attachment here is e⁻ + Zr(NMe2) → Zr + NMe2⁻, at 2.96 eV. Another is lower in PBE0-D3(BJ) and r²SCAN-D4."]}, "structures": [{"species": "Zr(NMe2)", "spin": "doublet", "⟨S²⟩_in_ωB97M-V": 0.77, "spins_relaxed": ["doublet", "quartet"], "electronic_energies_of_other_low_spins_over_this_one_eV": {"quartet": {"ωB97M-V": 0.33, "PBE0-D3(BJ)": -0.01, "r²SCAN-D4": -0.06, "B2GP-PLYP-D3(BJ)": 0.33}}, "in_ωB97X-D3(BJ)": {"parts": [{"part": "Zr", "count": 1, "Hirshfeld_charge_e": 0.12, "Hirshfeld_spin": 0.99}, {"part": "NMe2", "count": 1, "distances_Å": {"Zr–N": 1.975}, "Hirshfeld_charge_e": -0.12, "Hirshfeld_spin": 0.01}], "zero_point_energy_eV": 2.219, "atoms_Å": "Zr 0.000 0.000 0.000; C -1.037 1.873 -2.134; N -1.151 1.412 -0.763; C -2.189 2.084 -0.003; H -1.972 1.707 -2.684; H -0.797 2.943 -2.172; H -0.241 1.330 -2.653; H -1.997 3.163 0.057; H -2.228 1.692 1.018; H -3.175 1.931 -0.461"}}, {"species": "Zr(NMe2)⁺", "spin": "triplet", "⟨S²⟩_in_ωB97M-V": 2.01, "spins_relaxed": ["singlet", "triplet"], "electronic_energies_of_other_low_spins_over_this_one_eV": {"singlet": {"ωB97M-V": 0.16, "PBE0-D3(BJ)": 0.23, "r²SCAN-D4": 0.22, "B2GP-PLYP-D3(BJ)": 0.21, "note": "This is a mixture of spins (⟨S²⟩ is 0.98 in ωB97M-V), so the pure singlet's gap may differ much. It's probably about twice as large."}}, "starts_relaxed": {"by the learned potential": 20, "by DFT": 4}, "in_ωB97X-D3(BJ)": {"parts": [{"part": "Zr", "count": 1, "Hirshfeld_charge_e": 0.88, "Hirshfeld_spin": 1.92}, {"part": "NMe2", "count": 1, "distances_Å": {"Zr–N": 1.918}, "Hirshfeld_charge_e": 0.13, "Hirshfeld_spin": 0.08}], "zero_point_energy_eV": 2.228, "atoms_Å": "Zr 0.000 0.000 0.000; C -1.716 2.697 0.366; N -1.036 1.589 -0.285; C -1.097 1.570 -1.747; H -2.781 2.689 0.117; H -1.285 3.649 0.042; H -1.604 2.609 1.446; H -0.550 0.684 -2.152; H -2.123 1.476 -2.113; H -0.612 2.444 -2.188"}}, {"species": "Zr(NMe2)⁻", "spin": "triplet", "⟨S²⟩_in_ωB97M-V": 2.03, "spins_relaxed": ["singlet", "triplet", "quintet"], "electronic_energies_of_other_low_spins_over_this_one_eV": {"singlet": {"ωB97M-V": 0.25, "PBE0-D3(BJ)": 0.21, "r²SCAN-D4": 0.2, "B2GP-PLYP-D3(BJ)": 0.25, "note": "This is a mixture of spins (⟨S²⟩ is 1.02 in ωB97M-V), so the pure singlet's gap may differ much. It's probably about twice as large."}}, "starts_relaxed": {"by the learned potential": 30, "by DFT": 6}, "in_ωB97X-D3(BJ)": {"parts": [{"part": "Zr", "count": 1, "Hirshfeld_charge_e": -0.58, "Hirshfeld_spin": 1.94}, {"part": "NMe2", "count": 1, "distances_Å": {"Zr–N": 2.079}, "Hirshfeld_charge_e": -0.42, "Hirshfeld_spin": 0.06}], "zero_point_energy_eV": 2.178, "atoms_Å": "Zr 0.000 0.000 0.000; C -1.123 1.992 -2.124; N -1.210 1.504 -0.772; C -2.230 2.187 -0.019; H -2.068 1.856 -2.682; H -0.876 3.069 -2.168; H -0.339 1.453 -2.669; H -2.044 3.275 0.051; H -2.271 1.794 1.004; H -3.235 2.062 -0.463"}}], "notes_on_the_results": {"doubts": ["The methods disagree on the spin of Zr(NMe2): the quartet is lower in r²SCAN-D4, by up to 0.06 eV. The relaxed Zr(NMe2) is taken as the doublet in every method.", "In the reference determinant of B2GP-PLYP-D3(BJ), Zr(NMe2)⁻ is a mixture of spins (⟨S²⟩ is 2.20, against 2.00 for a pure triplet), which makes B2GP-PLYP-D3(BJ) less sure.", "In ωB97M-V, Zr(NMe2)⁻ at the neutral's structure slid away from the electronic state that it started in.", "In the reference determinant of B2GP-PLYP-D3(BJ), Zr(NMe2) at the anion's structure is a mixture of spins (⟨S²⟩ is 0.97, against 0.75 for a pure doublet), which makes B2GP-PLYP-D3(BJ) less sure.", "The lowest state of Zr(NMe2) at the anion's structure differs from the anion's by more than one electron's orbital, so a spectrum's first strong band may be another's."]}, "run_times": ["ωB97X-D3(BJ) relaxations of a neutral species, with its vibrations, and its single points in four functionals and with spin–orbit coupling, and its ions at that structure, its Hartree–Fock orbitals and its dipole in small fields, in PySCF, 3 runs (1 to 10 atoms): 118 to 2,274 s each on 4 vCPUs (AMD EPYC).", "CCSD(T) in a quadruple-zeta basis, in PySCF, 6 runs (10 atoms): 379 to 1,336 s each on 8 vCPUs (AMD EPYC, Intel Xeon).", "search over the ions' shapes, conformers and spins, with the learned potential OrbMol-v2, 2 runs (9 to 10 atoms): 29 to 78 s each on 4 vCPUs (AMD EPYC).", "ωB97X-D3(BJ) relaxations of a cation, with its vibrations, and its single points in four functionals and with spin–orbit coupling, in PySCF, 3 runs (1 to 10 atoms): 58 to 1,195 s each on 4 vCPUs (AMD EPYC, Intel Xeon).", "ωB97X-D3(BJ) relaxations of an anion, with its vibrations, and its single points in four functionals and with spin–orbit coupling, in PySCF, 3 runs (1 to 10 atoms): 65 to 1,957 s each on 4 vCPUs (AMD EPYC).", "CCSD(T) in a quadruple-zeta basis, in PySCF, 6 runs (1 to 9 atoms): 18 to 250 s each on 4 vCPUs (AMD EPYC, Intel Xeon)."]}